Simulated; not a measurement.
{"formula": "Ba2Cu5Zn5", "space_group": "Pmmm", "property": "optical response and colour of a metal", "method": {"name": "r²SCAN", "program": "dft", "known_error": "In our tests on 21 metals, its reflectance near 633 nm missed the measured one by 4 percentage points in the median, but by 19 to 28 in copper, TiN and AuAl₂, and in an earlier test by 38 in VN."}, "notes": ["The spectrum is that of independent particles, without local fields or spin–orbit coupling. The free electrons' damping isn't calculated, but taken as 0.1 eV. The transitions between bands are smeared by 0.1 eV, and their lifetimes, which would smooth peaks and dips, are left out.", "A reflectance is a flat surface's at normal incidence, and the colour is that of its mirror reflection in daylight. They and ε are means over polarisations. The film is free-standing and has that mean ε, and the sunlight is AM1.5G. The sphere is far smaller than the wavelength, and a value for a range is a mean over photon energy.", "r²SCAN puts the filled d bands of Cu too high, so any transitions from them begin too low, in a true metal by some tenths of an eV.", "The lowest plasmon is taken as the first energy at which ε₁ rises through zero with an ε₂ under 2, or under 5 if that zero is sharp. The strongest peak of energy loss can lie far higher. Over 8 eV ε₁ often grazes zero, so the plasmon can be many eV wide, and another zero could have counted. Its energy hasn't been tested against measurement."], "values": {"unscreened_plasma_energy_of_free_electrons_eV": 5.36, "least_unscreened_plasma_energy_over_polarisations_eV": 4.18, "polarisation_of_plasmon_and_onset": "along a", "lowest_plasmon_eV": 10.08, "interband_onset_eV": null, "reflectance_percent": {"450 nm": 58, "550 nm": 61, "633 nm": 71, "650 nm": 72}, "permittivity_at_633_nm": {"ε1": -11, "ε2": 12}, "interband_ε2": {"0.5 eV": 72, "0.75 eV": 46, "1 eV": 38, "1.25 eV": 26, "1.5 eV": 16, "2 eV": 11, "3 eV": 7.6, "5 eV": 4.2}, "plasmonic_quality_−ε1/ε2_at_633_nm": 0.92, "colour_CIELAB": {"L*": 84, "a*": 5, "b*": 5, "C*": 7}, "sunlight_absorbed_by_an_opaque_piece_percent": 28, "daylight_through_a_10_nm_film_percent": 36, "width_of_hyperbolic_range_eV": 0.0, "absorption_of_a_small_sphere_in_water_um2_per_um3": {"400 to 700 nm": 24, "700 to 1350 nm": 3.3}, "mean_interband_ε2_from_800_to_2500_nm": 37}, "structure": {"cell": {"a": 4.008, "b": 5.625, "c": 9.698}, "sites": [["Ba", "1a", 0, 0, 0], ["Ba", "1g", 0, 0.5, 0.5], ["Cu", "1d", 0.5, 0, 0.5], ["Cu", "2q", 0, 0, 0.3398], ["Cu", "2r", 0, 0.5, 0.1673], ["Zn", "1f", 0.5, 0.5, 0], ["Zn", "4v", 0.5, 0.2461, 0.254]], "relaxed_in": "r²SCAN", "starting_structure": "a calculated one from the Alexandria database"}, "ground_state": {"method": "r²SCAN", "program": "dft", "energy_above_hull_meV_per_atom": 86, "magnetic_order": "none"}, "notes_on_the_results": {"notes": ["The free electrons' plasma energy is 5.36 eV (7.0 along a, 4.4 along b and 4.2 along c). The plasmon is given for light polarised along a, where the crystal conducts best. With the transitions between bands, the lowest plasmon lies at 10.08 eV, where that polarisation's ε₁ rises through zero and ε₂, with the free electrons' part, is 1.2.", "For light polarised along a, the ε₂ of the transitions between bands is already over 1 at 0.3 eV, the lowest energy that is looked at, so no onset is given. A clear window, in which it stays under 1 just above the plasmon, is looked for only where the plasmon lies under 5 eV.", "At 633 nm, by axis, ε is −13 + 4.7i along a, −7.6 + 15i along b and −11 + 15i along c. Depending on the polarisation, it reflects 84% along a, 61% along b and 67% along c, a contrast of 23 points.", "The absorption of a small sphere of it in water has no strong, clear peak between 0.5 and 5 eV, but rises to 117 μm² per μm³ by 5 eV. The sphere's plasmon needs ε₁ near −3.5 and a small ε₂."]}, "run_times": {"this_property": ["r²SCAN single point with independent-particle optics (12 atoms, 288 k-points, 144-point k-mesh for the optics, 164 bands, k·p interpolation between the k-points): 4.6 min on 4 vCPUs (Intel Xeon)."]}}